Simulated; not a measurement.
{"formula": "K2MoO2(PO4)", "space_group": "Fmm2", "property": "Bader charges", "method": {"name": "r²SCAN+U (U = 2.7 eV on Mo), with Bader's analysis of the density", "program": "our DFT code", "known_error": "In our tests on over 100 crystals, our DFT code's and VASP's mean charges of an element differed by 0.01 e in the median, and by about 0.3 e at most, in perchlorates, where our DFT code's match a calculation with all the electrons."}, "notes": ["Sites are numbered by element in the order of the structure's list, and are given only where an element's atoms differ by 0.05 e or more.", "A Bader charge is not an oxidation state: in a salt it's usually smaller, and in an alloy it also counts how the atoms share the space.", "Our own script averages the atoms' charges, and gives any maximum of the density on a bond between two like atoms of a non-metal or metalloid to those atoms.", "The remaining notes are on the crystal's structure and ground state.", "The gap in r²SCAN+U may be too narrow, but a U on Mo or W can also open a gap in a crystal that is really a metal.", "r²SCAN+U can choose the wrong magnetic order, or give one to a crystal that really has none.", "A U can give moments to a compound with one d electron that really has none, as it does the metal SrVO₃, and VO₂, whose ions really pair."], "structure": {"cell": {"a": 6.663, "b": 11.862, "c": 7.2}, "sites": [["K", "8b", 0.25, 0.25, 0], ["Mo", "4a", 0, 0, 0.1294], ["P", "4a", 0, 0, 0.7286], ["O", "8c", 0, 0.1016, 0.8627], ["O", "8c", 0, 0.1307, 0.2457], ["O", "8d", 0.186, 0, 0.6021]], "relaxed_in": "r²SCAN+U (U = 2.7 eV on Mo)", "starting_structure": "a calculated one from the Alexandria database"}, "values": {"mean_charges_e": {"K": 0.87, "Mo": 2.58, "P": 3.87, "O": -1.37}, "charges_of_unlike_sites_e": {"O1": -1.53, "O2": -1.06, "O3": -1.51}, "mean_basin_volumes_Å3": {"K": 18.5, "Mo": 10.4, "P": 2.8, "O": 15.3}}, "ground_state": {"method": "r²SCAN+U", "program": "our DFT code", "energy_above_hull_meV_per_atom": 39, "magnetic_order": "antiferromagnetic"}, "run_times": {"this_property": ["Our DFT code, r²SCAN+U single point with Bader charges (20 atoms, 144 k-points, spin-polarised): 49 s on 16 vCPUs (Intel Xeon)."]}}